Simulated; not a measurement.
{"formula": "SrCo2Ge2", "space_group": "I4/mmm", "property": "dilute substitutional solute", "of": {"solute": "Cr"}, "method": {"name": "r²SCAN supercell, relaxed in a fixed cell and corrected for its strain", "program": "dft", "known_error": "In pure non-magnetic metals, plain r²SCAN missed 22 measured heats of solution by 0.13 eV on average and up to 0.5, 32 changes of volume by 0.6 Å³ and up to 3.8, with transition metals' the worst, and 18 bindings with a vacancy by 0.07 eV and up to 0.2, and all three heats at saturation were 0.3 to 0.7 eV too high; no compound was checked; no magnet was checked in this functional."}, "notes": ["One atom of Cr took the place of one of Co or Sr or Ge in an antiferromagnetic supercell of 60 atoms that repeats every 10.7 Å, and the atoms were relaxed in the fixed cell. Each of three unlike sites was calculated.", "The remaining notes are on the crystal's structure and ground state.", "r²SCAN can give a metal moments that are too large, or that the real one lacks, and can choose the wrong order."], "caution": "The crystal's structure or ground state is in some doubt; see the notes after the results.", "values": {"replaces": "Co", "heat_of_solution_from_its_element_eV": 0.47, "chemical_potential_of_the_replaced_atom_for_that_heat_from_its_element_eV": -0.05, "heat_of_solution_at_saturation_eV": 0.52, "change_of_volume_Å3_per_solute_atom": 3.7, "solute_moment_μB": 3.0}, "structure": {"cell": {"a": 4.095, "c": 10.686}, "sites": [["Sr", "2a", 0, 0, 0], ["Co", "4d", 0, 0.5, 0.25], ["Ge", "4e", 0, 0, 0.3599]], "relaxed_in": "r²SCAN", "starting_structure": "a calculated one from the Materials Project"}, "ground_state": {"method": "r²SCAN", "program": "dft", "energy_above_hull_meV_per_atom": 0, "magnetic_order": "antiferromagnetic"}, "notes_on_the_results": {"notes": ["Its heat of solution on Co is 0.47 eV, counted from antiferromagnetic bcc Cr (space group Im-3m). That is for the growth of the host that favours the solute most, with a chemical potential, counted from the element at 0 K, of −0.05 eV for Co, in equilibrium with solid SrGe₂ from the Materials Project. The heat would be 1.75 eV on Sr and 2.60 eV on Ge, in the growth that favours each. So those differences needn't be site preferences. The Cr prefers the site of Co to that of Sr by 1.28 eV where the host is grown poorest in Co, the site of Co to that of Sr by 1.24 eV where it is poorest in Sr, and the site of Co to that of Sr by 1.55 eV where it is poorest in Ge. At saturation the heat on Co is 0.52 eV, with chemical potentials, counted from the elements at 0 K, of −0.01 eV for Cr and 0.00 eV for Co, in equilibrium with solid CrCoGe (structure by analogy) and solid SrGe from the Materials Project. That heat depends on how stable solid CrCoGe really is, for which only a predicted structure was used. The higher the heat at saturation, the less dissolves. r²SCAN puts the magnetic metal Cr too low in energy beside many of its compounds, so a heat that is counted from it may be some tenths of an eV too high, above all where the solute loses its moment.", "With the Cr on Co, relaxing moves the nearest atoms: 4 Ge by 0.10 Å outwards. The Cr stays on the site, and as nearest neighbours has 4 Ge at 2.47 Å and 4 Co at 2.84 to 2.87 Å. By the cell's stress and the host's bulk modulus, each atom of Cr would swell the crystal by 3.7 Å³, or 21% of a mean atom's volume. The Cr has a moment of 3.02 μB. A real solute's may fluctuate or be screened, which this calculation can't show, and its size and heat depend on it. The cell has a net moment of 4.83 μB, along the solute's.", "On Sr the Cr would change the volume by −16.6 Å³, has a moment of 4.13 μB, and has 10 Ge at 3.17 to 3.83 Å and 8 Co at 3.28 Å. On Ge it would change the volume by +1.3 Å³, has a moment of 3.09 μB, and has 4 Co at 2.43 to 2.47 Å and 1 Ge at 2.76 Å.", "No site between the atoms was calculated. Each cell was relaxed again after the Cr had been pushed 0.3 Å off its place, so that no symmetry could hold it. That gained no more than 0.02 eV. A lower form may still have been missed. Zero-point motion and the entropy of vibrations are left out.", "The remaining notes are on the crystal's structure and ground state.", "In its magnetic order, a distortion strains the crystal by up to 0.3%, which is averaged out in the structure that is given."]}, "run_times": {"this_property": ["Choice of a supercell: 3 s on 16 vCPUs (AMD EPYC).", "r²SCAN single point, 15 runs (spin-polarised): from 34 s (10 atoms, 864 k-points) to 15 min (60 atoms, 144 k-points) on 16 vCPUs (AMD EPYC), summing to 53 min.", "r²SCAN relaxation in a fixed cell, 10 runs (60 atoms, 16 k-points, spin-polarised): from 80 s (4 steps) to 5.8 min (8 steps) on 16 vCPUs (AMD EPYC), summing to 29 min.", "Together these used 22 vCPU-hours.", "Its runs, timed or not, include those on the perfect crystal, but not any shared ones behind its elements' energies and its competing phases."]}}